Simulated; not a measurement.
{"formula": "ThFe5P3", "space_group": "Pnma", "property": "Bader charges", "method": {"name": "r²SCAN, with Bader's analysis of the density", "program": "our DFT code", "known_error": "In our tests on over 100 crystals, our DFT code's and VASP's mean charges of an element differed by 0.01 e in the median, and by about 0.3 e at most, in perchlorates, where our DFT code's match a calculation with all the electrons."}, "notes": ["Sites are numbered by element in the order of the structure's list, and are given only where an element's atoms differ by 0.05 e or more.", "A Bader charge is not an oxidation state: in a salt it's usually smaller, and in an alloy it also counts how the atoms share the space.", "Our own script averages the atoms' charges, and gives any maximum of the density on a bond between two like atoms of a non-metal or metalloid to those atoms.", "Electrons between the atoms, as in an electride, count as an atom's unless the density has a maximum there.", "The values leave out spin–orbit coupling.", "The remaining notes are on the crystal's structure and ground state.", "r²SCAN puts the magnetic metals Cr, Fe and Co too low in energy beside many of their compounds, so one that has been made can seem unstable, most of all where that element is among its competing phases.", "r²SCAN can give a metal moments that are too large, or that the real one lacks, and can choose the wrong order."], "caution": "The crystal's structure or ground state is in some doubt; see the notes after the results.", "structure": {"cell": {"a": 11.894, "b": 3.879, "c": 10.746}, "sites": [["Th", "4c", 0.2025, 0.25, 0.0979], ["Fe", "4c", 0.1959, 0.25, 0.8069], ["Fe", "4c", 0.1771, 0.25, 0.3917], ["Fe", "4c", 0.4374, 0.25, 0.9767], ["Fe", "4c", 0.4776, 0.25, 0.2071], ["Fe", "4c", 0.5028, 0.25, 0.5837], ["P", "4c", 0.1158, 0.25, 0.6041], ["P", "4c", 0.3899, 0.25, 0.7706], ["P", "4c", 0.3835, 0.25, 0.4071]], "relaxed_in": "r²SCAN", "starting_structure": "a calculated one from the Materials Project"}, "values": {"mean_charges_e": {"Th": 1.75, "Fe": 0.36, "P": -1.18}, "charges_of_unlike_sites_e": {"Fe1": 0.33, "Fe2": 0.33, "Fe3": 0.29, "Fe4": 0.54, "Fe5": 0.3}, "mean_basin_volumes_Å3": {"Th": 19.5, "Fe": 11.0, "P": 16.5}}, "ground_state": {"method": "r²SCAN", "program": "our DFT code", "energy_above_hull_meV_per_atom": 63, "magnetic_order": "ferromagnetic", "kind_of_order_is_decided_in_this_method": false}, "notes_on_the_results": {"notes": ["The remaining notes are on the crystal's structure and ground state.", "The crystal's relaxation moved far from the starting structure.", "The magnetic order is undecided, since the lowest states are too close to rank with confidence."]}, "run_times": {"this_property": ["Our DFT code, r²SCAN single point with Bader charges (36 atoms, 180 k-points, spin-polarised): 3.1 min on 16 vCPUs (AMD EPYC)."]}}